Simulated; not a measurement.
{"formula": "Ba2AlH7", "space_group": "C2/c", "property": "electronic permittivity and Born charges", "method": {"name": "HSE06 perturbation theory, with the ions held, on the structure from r²SCAN", "program": "dft", "known_error": "In our tests of HSE06 on 19 crystals without moments, the electronic permittivity was typically 2% from the measured one, and at worst 35% too low."}, "notes": ["The indices and the reflectance, at normal incidence, hold well below the gap and above the vibrations, and the polarisability is by Clausius and Mossotti's relation. A single permittivity is a mean over directions, and the single index and the reflectance follow from the mean electronic permittivity. The principal indices are listed lowest first, and the birefringence is their spread.", "Tensors have x along a and y in the plane of a and b, and a Born tensor is that of the atom at its site's listed position, with a row for each direction of the field. An element's sites are numbered in the structure's order.", "The structure's stability wasn't tested in HSE06.", "The remaining notes are on the crystal's structure and ground state.", "The gap in r²SCAN is typically 20 to 30% too narrow, by our tests."], "caution": "Some of these results are doubtful; see the notes after them.", "structure": {"cell": {"a": 14.207, "b": 10.218, "c": 8.542, "beta": 114.83}, "sites": [["Ba", "8f", 0.0935, 0.1646, 0.0181], ["Ba", "8f", 0.1435, 0.4247, 0.4779], ["Al", "8f", 0.1759, 0.1441, 0.7006], ["H", "8f", 0.0572, 0.3965, 0.1252], ["H", "8f", 0.082, 0.0437, 0.717], ["H", "8f", 0.1008, 0.1518, 0.478], ["H", "8f", 0.1019, 0.2791, 0.7213], ["H", "8f", 0.2347, 0.2534, 0.3261], ["H", "8f", 0.2414, 0.0049, 0.6845], ["H", "8f", 0.2512, 0.3558, 0.0787]], "relaxed_in": "r²SCAN", "starting_structure": "a measured one, of the deuterated compound, from the Crystallography Open Database"}, "values": {"electronic_permittivity": 3.92, "refractive_index": 1.98, "principal_refractive_indices": [1.961, 1.972, 2.008], "birefringence": 0.047, "reflectance_below_the_gap": 0.108, "electronic_polarisability_Å3_per_formula_unit": 16.6, "electronic_permittivity_tensor": [[4.02, 0, 0.04], [0, 3.89, 0], [0.04, 0, 3.85]], "born_charges_e": [{"site": "Ba1", "mean": 2.45, "tensor": [[2.61, 0.06, 0.18], [0.02, 2.33, 0.04], [0.17, 0.08, 2.4]]}, {"site": "Ba2", "mean": 2.35, "tensor": [[2.37, 0.08, -0.14], [0.05, 2.41, 0.05], [-0.12, 0.03, 2.27]]}, {"site": "Al", "mean": 1.89, "tensor": [[1.99, -0.05, 0.04], [-0.09, 1.85, -0.08], [0.04, 0, 1.83]]}, {"site": "H1", "mean": -1.07, "tensor": [[-1.17, 0, -0.03], [0.02, -1.02, -0.05], [-0.03, -0.05, -1.03]]}, {"site": "H2", "mean": -0.93, "tensor": [[-1.0, -0.04, -0.02], [-0.02, -0.89, -0.11], [0.01, -0.12, -0.89]]}, {"site": "H3", "mean": -0.94, "tensor": [[-0.93, -0.04, -0.05], [-0.05, -0.91, 0.02], [-0.08, 0.06, -0.99]]}, {"site": "H4", "mean": -0.97, "tensor": [[-1.0, 0.08, 0.09], [0.07, -1.01, 0.04], [0.09, 0.02, -0.9]]}, {"site": "H5", "mean": -0.92, "tensor": [[-1.0, -0.14, -0.01], [-0.12, -0.95, 0.02], [-0.01, 0.03, -0.82]]}, {"site": "H6", "mean": -0.93, "tensor": [[-0.93, 0.12, 0.01], [0.12, -1.05, 0.02], [0.02, -0.04, -0.81]]}, {"site": "H7", "mean": -0.92, "tensor": [[-0.93, 0.01, -0.07], [0.02, -0.77, 0.07], [-0.09, 0.01, -1.07]]}]}, "ground_state": {"method": "r²SCAN", "program": "dft", "energy_above_hull_meV_per_atom": 0, "magnetic_order": "none"}, "notes_on_the_results": {"notes": ["Those differ slightly, which adds to the error of any difference between the runs, and can by itself fail a check.", "The field's k-mesh was a little too coarse. So HSE06's response is corrected by two thirds of the change that r²SCAN shows from that mesh to a converged one, since HSE06's electronic permittivity changed by about that share in our tests. Uncorrected, the mean electronic permittivity is 3.86."]}, "run_times": {"this_property": ["HSE06 single point (40 atoms, 6 k-points): 14 s on 16 vCPUs (Intel Xeon).", "HSE06 DFPT permittivity and Born charges with their ground state (40 atoms, 6 k-points): 5.2 min on 16 vCPUs (Intel Xeon).", "r²SCAN DFPT permittivity and Born charges with their ground state (40 atoms, 6 k-points): 18 s on 16 vCPUs (AMD EPYC).", "r²SCAN DFPT permittivity and Born charges with their ground state (40 atoms, 24 k-points, further k-points of its own for the field's response): 18 s on 16 vCPUs (AMD EPYC).", "Together these used 97 vCPU-minutes."]}}